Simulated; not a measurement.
{"material": "amorphous SiO₂/largely crystalline HfO₂ with an oxide layer of 75% Sn and 25% La", "family": "dipole layers between amorphous silica and largely crystalline hafnia", "design": {"dopant": "Sn", "codopant": "La", "share": 25}, "added_cations_1e14_per_cm2": {"La": 1.81, "Sn": 5.44}, "method": "Learned potentials made this structure. NEP89 quenched the two films, and PET-MAD relaxed them, and then, with every mass set to 25 u, melted the middle of the stack at 5000 K, held it at 3200 K for 4.5 ps, cooled it to 1400 K in 9 ps and then to 100 K, and relaxed it. r²SCAN at 500 eV (PAW, Γ point, dipole correction) then relaxed it for up to 12 steps, towards 0.12 eV/Å. Atoms tagged 0 stayed where the potentials put them, and those tagged 2 moved as one body. The undoped stacks' and crystalline oxides' values were calculated beforehand in the DFT code, with the same PAW files. A threshold shift is the vacuum step of a blank, which is the same stack with a layer of HfO₂, less this stack's.", "check_against_measurements": "This method missed its check: for six elements, differences between mean shifts were 0.32 V off, where 0.25 was allowed and predicting no change gives 0.44. That supports a large change's direction, and not its size. The other quantities are unchecked. No measured shift was compared for Sn.", "limits": "There is no silicon channel, gate metal or fixed charge, and the layer was put at the interface by hand. The potentials have no explicit long-range electrostatics. PET-MAD's energies favour large dipoles more than r²SCAN's do, so it probably exaggerates differences between layers. The slab's free faces can set its gap. The melt's height is fixed by an assumed volume for each oxide, which the added thickness mostly repeats.", "note": "This is one small glass. Its step scatters from glass to glass by 0.6 to 1.2 V, depending on the layer, so only the mean of many is a prediction. A state's shares are as the DFT code divides it among the atoms, and another division would give other shares.", "zero_of_the_shifts": "The blank only adds HfO₂ to HfO₂, which should shift nothing, yet its vacuum step lies 0.26 ± 0.05 V from that of the stack with no layer, for an unknown cause. So the zero of these shifts is unsure by about that much, and those from the blank were mostly more negative than the measured ones. This layer's mean shift is negative from the blank and positive from the stack with no layer, so the calculation doesn't show which way it moves a threshold.", "threshold_shift_of_all_cells_V": {"mean": -0.218, "standard_error": 0.074, "cells": 124, "mean_from_the_stack_with_no_layer": 0.048}, "r2SCAN": {"vacuum_step_hafnia_less_silica_eV": -1.172, "slab_gap_eV": 3.692, "highest_filled_state_shares": {"O": 0.92, "Si": 0.0, "Hf": 0.01, "Sn": 0.01, "La": 0.05}, "lowest_empty_state_shares": {"O": 0.6, "Si": 0.04, "Hf": 0.07, "Sn": 0.27, "La": 0.02}, "threshold_shift_V": -0.724, "largest_force_left_eV_per_angstrom": 0.111, "dopants": {"La": {"effective_coordination_number": 4.87, "oxygen_bond_angstrom": 2.399, "share_of_its_oxygens_on_Si": 0.27, "share_of_its_oxygens_on_Hf": 0.73}, "Sn": {"effective_coordination_number": 5.23, "oxygen_bond_angstrom": 2.037, "share_of_its_oxygens_on_Si": 0.41, "share_of_its_oxygens_on_Hf": 0.62}}, "Si_O_Si_bridges": 41, "oxygens_on_one_Si": 14, "O_O_bonds": 0}, "structure_from_the_learned_potentials": {"cell_angstrom": [10.5, 10.5, 29.0], "elements": "O O O O Si Si O Si Si Si Si O O Si O O O O Si O O O Si O O O Si Si O Si Si Si Si O O O O Si O O O Si O Si O O O O Si O O O O O O Si Si O Si O O O O O Si O O O O Si O O Hf O O O O O O O O O O O O O O Hf O Hf O Hf O O Hf O O O O O Hf Hf O Hf O O O O O Hf O Hf Hf Hf O Hf O Hf O Hf O O O O O O Hf Hf Hf O Hf O O O Hf Hf Hf O O O O Hf Hf O O O O O O Sn O O O O Sn O O Sn La Sn O O La O Sn O Sn", "tags": "11100110101111110100100100100100010101110111101110000011010011101010010111211112112221122211221212112121222222211222121212121112221211212112111211111111111111111111111", "positions_angstrom": [[4.138, 2.767, 14.425], [0.91, 7.655, 18.299], [1.156, 5.287, 13.599], [1.158, 9.436, 7.122], [10.282, 9.322, 7.928], [5.695, 6.445, 15.181], [0.426, 0.805, 11.439], [3.871, 9.848, 6.436], [1.208, 2.246, 11.69], [7.702, 5.45, 6.388], [3.752, 0.268, 9.3], [3.944, 7.349, 10.514], [1.27, 5.7, 10.91], [7.13, 6.208, 12.338], [6.31, 6.298, 10.928], [8.113, 2.054, 12.41], [6.388, 6.367, 6.189], [9.101, 9.901, 13.056], [8.786, 3.986, 8.781], [4.925, 8.612, 6.266], [1.304, 3.163, 10.358], [4.45, 1.598, 8.758], [5.206, 7.167, 6.95], [8.206, 7.424, 12.429], [5.641, 7.363, 8.514], [8.546, 9.056, 5.348], [3.163, 8.143, 11.685], [4.771, 2.083, 7.245], [7.656, 3.997, 5.654], [1.161, 4.634, 9.686], [1.164, 9.407, 5.51], [3.706, 4.853, 7.845], [9.131, 0.048, 5.752], [4.712, 5.062, 9.143], [3.899, 6.18, 6.909], [8.131, 3.469, 10.141], [9.299, 10.493, 7.381], [7.548, 3.339, 11.663], [6.623, 9.471, 12.31], [4.721, 7.734, 15.434], [9.624, 7.906, 7.468], [2.057, 5.59, 12.324], [3.39, 4.729, 12.127], [7.89, 8.869, 13.17], [4.743, 10.327, 10.524], [0.422, 7.996, 5.102], [2.239, 0.549, 9.761], [7.017, 6.307, 16.203], [5.17, 6.495, 9.811], [3.931, 3.467, 7.013], [6.352, 2.299, 7.112], [4.395, 0.877, 6.202], [0.125, 0.099, 5.045], [2.744, 9.601, 5.252], [9.164, 2.555, 15.094], [1.097, 10.164, 10.483], [9.46, 7.758, 5.832], [2.562, 7.092, 12.757], [7.792, 2.586, 6.459], [8.871, 6.288, 5.612], [5.921, 3.301, 11.502], [5.151, 1.006, 12.973], [7.905, 4.774, 12.407], [8.246, 1.367, 5.469], [5.19, 10.113, 12.084], [8.867, 2.793, 7.67], [10.497, 9.517, 9.505], [2.251, 5.004, 8.544], [7.91, 5.144, 7.994], [5.046, 1.388, 14.632], [3.472, 9.816, 8.024], [10.212, 4.69, 9.015], [9.655, 0.738, 19.875], [2.215, 5.742, 16.546], [1.462, 9.414, 23.952], [10.27, 8.485, 15.547], [0.752, 0.641, 14.508], [1.524, 3.19, 15.548], [8.47, 0.461, 18.284], [6.705, 5.916, 23.955], [8.44, 9.276, 20.298], [1.176, 0.8, 17.801], [1.777, 7.664, 22.136], [9.52, 9.419, 23.903], [9.516, 5.923, 23.91], [5.972, 4.234, 18.015], [5.691, 5.744, 20.075], [5.557, 0.666, 23.524], [4.307, 4.173, 21.942], [8.149, 5.919, 22.433], [3.532, 7.852, 18.204], [1.934, 5.918, 18.625], [4.307, 0.666, 21.937], [7.032, 4.168, 22.139], [9.763, 4.131, 19.792], [7.032, 0.667, 22.139], [3.241, 2.352, 20.217], [4.263, 5.926, 23.9], [3.363, 4.29, 18.342], [8.476, 2.456, 20.318], [5.561, 4.168, 23.527], [1.985, 9.395, 18.572], [7.031, 7.668, 22.142], [3.313, 4.098, 16.168], [1.78, 0.666, 22.135], [9.559, 0.668, 21.949], [9.519, 2.417, 23.904], [6.706, 9.418, 23.955], [1.777, 4.17, 22.13], [2.895, 9.415, 22.419], [4.264, 9.419, 23.892], [4.623, 0.556, 19.896], [2.045, 0.888, 15.896], [0.314, 0.666, 23.53], [9.558, 4.17, 21.95], [5.556, 7.667, 23.528], [0.245, 2.868, 12.854], [0.315, 4.167, 23.531], [3.129, 6.104, 20.26], [0.312, 7.665, 23.534], [0.41, 5.91, 20.062], [1.461, 5.912, 23.953], [5.765, 9.446, 20.0], [1.462, 2.42, 23.946], [1.859, 8.944, 11.189], [6.216, 10.06, 17.149], [4.834, 3.949, 19.708], [2.897, 5.918, 22.422], [8.147, 9.418, 22.431], [4.264, 2.418, 23.891], [1.996, 2.545, 18.631], [6.706, 2.417, 23.951], [3.113, 9.379, 20.335], [6.403, 1.702, 15.33], [8.149, 2.417, 22.43], [9.894, 7.658, 19.797], [2.896, 2.419, 22.417], [8.601, 4.363, 18.163], [3.737, 0.053, 18.203], [9.559, 7.664, 21.949], [8.41, 6.023, 20.196], [10.462, 4.039, 14.721], [4.662, 7.559, 19.883], [4.306, 7.666, 21.939], [0.44, 2.284, 19.938], [4.062, 9.094, 12.625], [2.712, 1.882, 12.137], [9.782, 5.698, 15.546], [6.171, 7.549, 18.432], [7.308, 9.266, 18.593], [4.056, 0.265, 15.262], [0.841, 4.161, 18.371], [8.679, 7.73, 18.003], [3.261, 2.242, 16.991], [4.263, 3.026, 12.427], [6.122, 6.342, 13.6], [7.524, 8.514, 14.709], [4.47, 9.227, 16.711], [1.593, 7.456, 15.138], [7.169, 5.795, 18.486], [2.369, 9.364, 16.413], [0.397, 9.564, 19.858], [7.3, 2.344, 17.322], [5.75, 2.123, 19.457], [8.732, 7.38, 15.89], [4.809, 5.136, 15.451], [9.536, 1.237, 13.597]]}, "structure_after_r2SCAN": {"cell_angstrom": [10.5, 10.5, 29.0], "elements": "O O O O Si Si O Si Si Si Si O O Si O O O O Si O O O Si O O O Si Si O Si Si Si Si O O O O Si O O O Si O Si O O O O Si O O O O O O Si Si O Si O O O O O Si O O O O Si O O Hf O O O O O O O O O O O O O O Hf O Hf O Hf O O Hf O O O O O Hf Hf O Hf O O O O O Hf O Hf Hf Hf O Hf O Hf O Hf O O O O O O Hf Hf Hf O Hf O O O Hf Hf Hf O O O O Hf Hf O O O O O O Sn O O O O Sn O O Sn La Sn O O La O Sn O Sn", "tags": "11100110101111110100100100100100010101110111101110000011010011101010010111211112112221122211221212112121222222211222121212121112221211212112111211111111111111111111111", "positions_angstrom": [[4.092, 2.543, 14.373], [0.854, 7.334, 18.19], [1.357, 5.003, 13.623], [1.158, 9.436, 7.122], [10.282, 9.322, 7.928], [5.633, 6.196, 15.07], [0.421, 0.716, 11.422], [3.871, 9.848, 6.436], [1.195, 2.172, 11.618], [7.702, 5.45, 6.388], [3.77, 0.253, 9.295], [3.948, 7.245, 10.508], [1.289, 5.564, 10.952], [7.137, 6.044, 12.283], [6.357, 6.195, 10.862], [8.118, 1.88, 12.296], [6.388, 6.367, 6.189], [9.088, 9.722, 12.953], [8.786, 3.986, 8.781], [4.925, 8.612, 6.266], [1.282, 3.065, 10.268], [4.45, 1.598, 8.758], [5.206, 7.167, 6.95], [8.227, 7.242, 12.41], [5.641, 7.363, 8.514], [8.546, 9.056, 5.348], [3.152, 8.026, 11.676], [4.771, 2.083, 7.245], [7.656, 3.997, 5.654], [1.165, 4.574, 9.67], [1.164, 9.407, 5.51], [3.706, 4.853, 7.845], [9.131, 0.048, 5.752], [4.742, 5.023, 9.107], [3.899, 6.18, 6.909], [8.131, 3.401, 10.104], [9.299, 10.493, 7.381], [7.547, 3.193, 11.608], [6.625, 9.284, 12.199], [4.676, 7.489, 15.314], [9.624, 7.906, 7.468], [2.155, 5.442, 12.317], [3.516, 4.648, 12.029], [7.874, 8.7, 13.098], [4.777, 10.253, 10.468], [0.422, 7.996, 5.102], [2.259, 0.481, 9.791], [6.971, 6.055, 16.064], [5.193, 6.445, 9.787], [3.931, 3.467, 7.013], [6.352, 2.299, 7.112], [4.395, 0.877, 6.202], [0.125, 0.099, 5.045], [2.744, 9.601, 5.252], [9.152, 2.352, 14.98], [1.116, 10.076, 10.482], [9.46, 7.758, 5.832], [2.556, 6.972, 12.75], [7.792, 2.586, 6.459], [8.871, 6.288, 5.612], [5.925, 3.139, 11.443], [5.16, 0.854, 12.906], [7.902, 4.608, 12.379], [8.246, 1.367, 5.469], [5.211, 9.973, 12.011], [8.867, 2.793, 7.67], [10.502, 9.467, 9.503], [2.251, 5.004, 8.544], [7.91, 5.144, 7.994], [4.998, 1.158, 14.564], [3.472, 9.816, 8.024], [10.209, 4.688, 9.022], [9.593, 0.411, 19.76], [2.147, 5.442, 16.471], [1.395, 9.078, 23.828], [10.179, 8.324, 15.544], [0.746, 0.451, 14.336], [1.464, 2.911, 15.512], [8.402, 0.124, 18.173], [6.638, 5.58, 23.83], [8.37, 8.952, 20.183], [1.099, 0.501, 17.66], [1.71, 7.328, 22.011], [9.453, 9.083, 23.778], [9.45, 5.587, 23.785], [5.886, 3.923, 17.89], [5.616, 5.418, 19.96], [5.49, 0.33, 23.399], [4.24, 3.838, 21.818], [8.082, 5.584, 22.308], [3.486, 7.581, 18.072], [1.843, 5.585, 18.529], [4.24, 0.33, 21.813], [6.966, 3.832, 22.015], [9.69, 3.808, 19.675], [6.965, 0.332, 22.014], [3.175, 2.024, 20.097], [4.196, 5.59, 23.776], [3.278, 3.973, 18.249], [8.408, 2.134, 20.168], [5.494, 3.832, 23.402], [1.91, 9.088, 18.446], [6.964, 7.332, 22.017], [3.273, 3.827, 16.092], [1.713, 0.33, 22.011], [9.492, 0.332, 21.824], [9.452, 2.082, 23.779], [6.639, 9.082, 23.83], [1.711, 3.834, 22.005], [2.828, 9.08, 22.294], [4.197, 9.083, 23.768], [4.554, 0.24, 19.78], [1.997, 0.628, 15.778], [0.248, 0.33, 23.406], [9.491, 3.834, 21.826], [5.49, 7.331, 23.403], [0.206, 2.781, 12.762], [0.248, 3.831, 23.406], [3.058, 5.795, 20.137], [0.245, 7.329, 23.409], [0.328, 5.588, 19.954], [1.394, 5.577, 23.829], [5.692, 9.128, 19.886], [1.395, 2.084, 23.822], [1.853, 8.83, 11.169], [6.135, 9.751, 17.06], [4.76, 3.626, 19.602], [2.831, 5.582, 22.297], [8.08, 9.082, 22.307], [4.197, 2.083, 23.767], [1.922, 2.224, 18.516], [6.639, 2.082, 23.826], [3.04, 9.054, 20.207], [6.353, 1.466, 15.266], [8.082, 2.082, 22.305], [9.828, 7.344, 19.676], [2.829, 2.083, 22.292], [8.536, 4.068, 18.034], [3.648, -0.232, 18.088], [9.493, 7.329, 21.824], [8.335, 5.683, 20.076], [10.465, 3.825, 14.641], [4.583, 7.243, 19.762], [4.24, 7.33, 21.815], [0.382, 1.95, 19.828], [4.067, 8.989, 12.574], [2.698, 1.84, 12.08], [9.776, 5.564, 15.333], [6.11, 7.223, 18.336], [7.23, 8.945, 18.489], [4.016, 0.012, 15.152], [0.756, 3.832, 18.267], [8.609, 7.418, 17.9], [3.219, 1.946, 16.877], [4.286, 2.907, 12.4], [6.077, 6.148, 13.496], [7.473, 8.368, 14.629], [4.392, 8.955, 16.593], [1.451, 7.176, 15.1], [7.093, 5.475, 18.379], [2.312, 9.089, 16.278], [0.327, 9.248, 19.73], [7.27, 2.031, 17.255], [5.683, 1.808, 19.36], [8.648, 7.186, 15.785], [4.737, 4.895, 15.32], [9.539, 1.06, 13.461]]}, "run_times": ["melt and quench of 2 cells with the learned potential PET-MAD, 64 runs (167 atoms): 2,199 to 6,487 s each on 4 vCPUs (AMD EPYC, Intel Xeon).", "r²SCAN relaxation, 127 runs (167 atoms): 126 to 1,233 s each on 16 vCPUs (AMD EPYC, Intel Xeon).", "HSE06 single point, 4 runs (167 atoms): 661 to 1,401 s each on 16 vCPUs (AMD EPYC, Intel Xeon)."]}